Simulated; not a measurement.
{"material": "amorphous SiO₂/largely crystalline HfO₂ with an oxide layer of 50% P and 50% Y", "family": "dipole layers between amorphous silica and largely crystalline hafnia", "design": {"dopant": "P", "codopant": "Y", "share": 50}, "added_cations_1e14_per_cm2": {"P": 3.63, "Y": 3.63}, "method": "Learned potentials made this structure. NEP89 quenched the two films, and PET-MAD relaxed them, and then, with every mass set to 25 u, melted the middle of the stack at 5000 K, held it at 3200 K for 4.5 ps, cooled it to 1400 K in 9 ps and then to 100 K, and relaxed it. r²SCAN at 500 eV (PAW, Γ point, dipole correction) then relaxed it for up to 12 steps, towards 0.12 eV/Å. Atoms tagged 0 stayed where the potentials put them, and those tagged 2 moved as one body. A threshold shift is the vacuum step of a blank, which is the same stack with a layer of HfO₂, less this stack's. In trials with P alone, no chain of bonds joined the silica to the hafnia in 3 of 16 cells. The shift of such a cell is that of two separate faces with the oxide between them, and not of a bonded gate stack.", "check_against_measurements": "This method missed its check: for six elements, differences between mean shifts were 0.32 V off, where 0.25 was allowed and predicting no change gives 0.44. That supports a large change's direction, and not its size. The other quantities are unchecked. No measured shift was compared for P. Measured with Y alone, in other stacks: −0.14 V for 0.1 nm of its oxide, and −0.22 V for 0.7 nm (Zheng et al., IEEE Transactions on Electron Devices, 2022).", "limits": "There is no silicon channel, gate metal or fixed charge, and the layer was put at the interface by hand. The potentials have no explicit long-range electrostatics. PET-MAD's energies favour large dipoles more than r²SCAN's do, so it probably exaggerates differences between layers. The slab's free faces can set its gap.", "note": "This is one small glass. Its step scatters by about 0.8 V from glass to glass, so only the mean of many is a prediction. A state's shares are as the DFT code divides it among the atoms, and another division would give other shares.", "caution": "Some of these results are doubtful; see the notes after them.", "zero_of_the_shifts": "The blank only adds HfO₂ to HfO₂, which should shift nothing, yet its vacuum step lies 0.26 ± 0.05 V from that of the stack with no layer, for an unknown cause. So the zero of these shifts is unsure by about that much, and those from the blank were mostly more negative than the measured ones.", "threshold_shift_of_all_cells_V": {"mean": -0.352, "standard_error": 0.103, "cells": 126, "mean_from_the_stack_with_no_layer": -0.091}, "r2SCAN": {"vacuum_step_hafnia_less_silica_eV": -1.16, "slab_gap_eV": 4.453, "highest_filled_state_shares": {"Si": 0.0, "O": 0.96, "Hf": 0.04, "P": 0.0, "Y": 0.0}, "lowest_empty_state_shares": {"Si": 0.0, "O": 0.38, "Hf": 0.62, "P": 0.0, "Y": 0.0}, "threshold_shift_V": 0.199, "largest_force_left_eV_per_angstrom": 0.221, "dopants": {"P": {"effective_coordination_number": 3.96, "oxygen_bond_angstrom": 1.537, "share_of_its_oxygens_on_Si": 0.19, "share_of_its_oxygens_on_Hf": 0.38}, "Y": {"effective_coordination_number": 5.56, "oxygen_bond_angstrom": 2.298, "share_of_its_oxygens_on_Si": 0.21, "share_of_its_oxygens_on_Hf": 0.47}}, "Si_O_Si_bridges": 44, "oxygens_on_one_Si": 8, "O_O_bonds": 0}, "structure_from_the_learned_potentials": {"cell_angstrom": [10.5, 10.5, 30.0], "elements": "Si O Si O O Si Si O Si O O O O Si O Si O O O O Si O Si O O Si Si Si O O O O Si O O Si O O O Si O O O Si O Si O O O O O O O Si Si O O O O O O O Si Si Si O Si O O Si O O Hf Hf Hf Hf Hf O O O Hf Hf O Hf Hf O O O O O O Hf O O O O O O Hf Hf O Hf O O O O O O Hf O O O Hf O Hf O Hf Hf O O O O O Hf O Hf O O O O O Hf Hf O Hf Hf O O O O O O O O O O O P O O O O Y Y O O O Y Y O O O P P O O O P", "tags": "111100101001000000000101111000010101001010100010101100110001111111110011222122222111221121121212111112121112121222121121221212121221122121112122111111111111111111111111", "positions_angstrom": [[7.524, 4.929, 9.106], [7.654, 3.261, 12.856], [2.631, 0.896, 13.628], [4.804, 8.619, 13.514], [0.617, 8.298, 5.835], [5.634, 7.336, 8.516], [7.42, 4.699, 12.041], [6.863, 6.361, 8.965], [4.139, 0.202, 16.024], [8.092, 10.269, 7.911], [0.619, 5.64, 5.971], [4.838, 7.756, 9.847], [3.835, 1.949, 5.345], [0.667, 4.243, 6.801], [4.625, 6.351, 7.69], [8.202, 0.136, 6.317], [4.425, 3.103, 7.586], [7.179, 9.641, 5.505], [0.771, 4.534, 8.399], [8.822, 2.155, 8.545], [4.677, 1.736, 8.424], [9.032, 5.448, 9.351], [8.435, 2.931, 7.178], [2.422, 8.664, 9.562], [8.663, 7.863, 10.706], [3.286, 7.489, 10.258], [3.222, 0.979, 10.878], [1.352, 7.004, 6.431], [7.817, 1.752, 6.194], [5.42, 7.312, 5.343], [9.778, 3.491, 6.478], [0.043, 9.548, 10.454], [3.579, 0.453, 5.988], [6.424, 5.666, 12.804], [2.006, 3.444, 6.368], [3.618, 9.047, 12.565], [9.753, 10.49, 5.836], [1.272, 7.04, 8.064], [3.09, 7.684, 11.845], [5.799, 8.831, 5.91], [4.025, 10.155, 11.398], [2.869, 7.014, 5.882], [2.783, 1.742, 12.259], [7.788, 0.97, 8.96], [6.238, 1.427, 8.748], [0.658, 9.84, 6.333], [8.858, 5.495, 11.932], [2.009, 0.063, 5.778], [0.459, 6.396, 10.503], [0.725, 9.852, 7.942], [8.127, 0.161, 10.377], [2.33, 9.827, 13.3], [3.978, 0.544, 7.566], [3.627, 3.347, 6.19], [9.043, 9.433, 10.986], [1.928, 0.658, 9.965], [5.976, 8.555, 7.502], [4.214, 4.76, 5.592], [7.401, 4.099, 7.702], [7.024, 4.225, 10.498], [9.053, 9.62, 12.636], [4.102, 1.922, 9.924], [9.355, 6.367, 10.66], [1.293, 5.884, 9.195], [1.982, 2.291, 16.082], [7.651, 1.32, 14.539], [1.276, 9.778, 9.45], [9.718, 9.979, 15.064], [4.566, 9.791, 5.427], [4.319, 6.324, 6.087], [1.603, 1.678, 14.618], [2.808, 5.99, 9.797], [6.852, 4.458, 23.125], [9.44, 2.705, 24.224], [4.19, 9.707, 24.216], [0.28, 9.733, 16.894], [9.442, 9.704, 24.221], [8.293, 0.958, 24.649], [5.443, 6.206, 22.64], [2.722, 6.207, 22.836], [1.606, 4.458, 23.127], [5.458, 6.239, 20.443], [9.375, 3.047, 19.122], [9.292, 3.524, 17.085], [9.439, 6.204, 24.223], [5.484, 4.46, 24.6], [6.28, 8.038, 20.895], [1.218, 4.384, 21.023], [0.233, 7.96, 24.59], [3.728, 7.154, 19.911], [9.265, 0.333, 17.678], [1.606, 7.958, 23.12], [1.858, 2.489, 19.066], [8.292, 4.458, 24.651], [1.501, 8.033, 21.085], [0.233, 4.453, 24.597], [5.284, 6.177, 18.245], [4.237, 1.129, 20.61], [0.234, 9.578, 20.564], [2.777, 0.756, 19.298], [3.986, 0.817, 14.53], [6.855, 7.953, 23.121], [2.763, 0.962, 16.845], [2.719, 2.71, 22.84], [6.821, 1.075, 20.883], [6.202, 3.322, 14.901], [9.631, 0.835, 20.476], [0.195, 2.7, 22.641], [4.9, 3.11, 20.639], [7.974, 6.204, 22.83], [1.01, 6.511, 18.956], [5.44, 2.716, 22.64], [6.856, 0.958, 23.122], [2.719, 9.708, 22.828], [2.118, 6.159, 20.525], [5.482, 0.959, 24.588], [8.127, 1.194, 19.253], [5.625, 9.932, 20.29], [8.293, 7.95, 24.649], [6.442, 4.444, 20.906], [7.968, 2.709, 22.835], [3.043, 7.961, 24.647], [1.267, 9.854, 18.74], [4.19, 2.709, 24.226], [1.56, 0.832, 20.982], [1.604, 0.957, 23.122], [4.437, 5.504, 15.228], [3.042, 0.956, 24.647], [7.607, 6.4, 18.839], [0.192, 9.709, 22.636], [5.483, 7.958, 24.592], [0.428, 2.62, 20.407], [5.788, 2.971, 16.904], [3.042, 4.461, 24.657], [4.191, 6.208, 24.226], [9.597, 6.937, 18.641], [5.442, 9.703, 22.633], [1.645, 8.392, 16.332], [9.664, 8.12, 17.09], [3.843, 4.778, 20.705], [0.198, 6.203, 22.643], [2.58, 5.853, 16.867], [0.233, 0.953, 24.595], [7.966, 9.705, 22.839], [8.702, 3.514, 15.123], [5.444, 0.988, 16.566], [6.823, 7.033, 16.45], [3.055, 5.06, 15.641], [9.36, 8.366, 19.958], [7.567, 2.188, 17.386], [0.585, 2.725, 16.697], [4.087, 9.67, 18.997], [0.539, 6.631, 15.647], [5.904, 7.041, 14.33], [4.324, 9.158, 16.284], [7.032, 4.638, 17.22], [9.848, 7.665, 14.067], [7.494, 10.445, 16.319], [3.341, 7.873, 17.771], [9.792, 5.417, 17.101], [7.619, 8.805, 14.551], [1.924, 5.155, 14.631], [9.07, 8.969, 14.059], [6.693, 6.093, 17.618], [4.971, 2.954, 18.664], [3.187, 3.47, 16.067], [6.875, 10.186, 18.7], [7.548, 2.819, 14.354]]}, "structure_after_r2SCAN": {"cell_angstrom": [10.5, 10.5, 30.0], "elements": "Si O Si O O Si Si O Si O O O O Si O Si O O O O Si O Si O O Si Si Si O O O O Si O O Si O O O Si O O O Si O Si O O O O O O O Si Si O O O O O O O Si Si Si O Si O O Si O O Hf Hf Hf Hf Hf O O O Hf Hf O Hf Hf O O O O O O Hf O O O O O O Hf Hf O Hf O O O O O O Hf O O O Hf O Hf O Hf Hf O O O O O Hf O Hf O O O O O Hf Hf O Hf Hf O O O O O O O O O O O P O O O O Y Y O O O Y Y O O O P P O O O P", "tags": "111100101001000000000101111000010101001010100010101100110001111111110011222122222111221121121212111112121112121222121121221212121221122121112122111111111111111111111111", "positions_angstrom": [[7.509, 4.926, 9.102], [7.533, 3.266, 12.804], [2.518, 1.125, 13.604], [4.687, 8.68, 13.64], [0.617, 8.298, 5.835], [5.634, 7.336, 8.516], [7.367, 4.725, 12.021], [6.863, 6.361, 8.965], [3.994, 0.902, 16.093], [8.092, 10.269, 7.911], [0.619, 5.64, 5.971], [4.85, 7.767, 9.859], [3.835, 1.949, 5.345], [0.667, 4.243, 6.801], [4.625, 6.351, 7.69], [8.202, 0.136, 6.317], [4.425, 3.103, 7.586], [7.179, 9.641, 5.505], [0.771, 4.534, 8.399], [8.822, 2.155, 8.545], [4.677, 1.736, 8.424], [9.018, 5.427, 9.354], [8.435, 2.931, 7.178], [2.467, 8.707, 9.518], [8.65, 7.857, 10.71], [3.29, 7.543, 10.277], [3.18, 1.047, 10.878], [1.352, 7.004, 6.431], [7.817, 1.752, 6.194], [5.42, 7.312, 5.343], [9.778, 3.491, 6.478], [0.052, 9.503, 10.42], [3.579, 0.453, 5.988], [6.408, 5.752, 12.774], [2.006, 3.444, 6.368], [3.558, 9.169, 12.63], [9.753, 10.49, 5.836], [1.272, 7.04, 8.064], [3.059, 7.824, 11.854], [5.799, 8.831, 5.91], [4.004, 10.262, 11.469], [2.869, 7.014, 5.882], [2.678, 1.876, 12.188], [7.788, 0.97, 8.96], [6.238, 1.427, 8.748], [0.658, 9.84, 6.333], [8.824, 5.481, 11.92], [2.009, 0.063, 5.778], [0.44, 6.392, 10.501], [0.725, 9.852, 7.942], [8.119, 0.156, 10.343], [2.314, 10.014, 13.366], [3.978, 0.544, 7.566], [3.627, 3.347, 6.19], [9.042, 9.435, 10.926], [1.899, 0.678, 9.967], [5.976, 8.555, 7.502], [4.214, 4.76, 5.592], [7.401, 4.099, 7.702], [6.971, 4.246, 10.483], [9.018, 9.77, 12.524], [4.083, 1.94, 9.908], [9.338, 6.356, 10.659], [1.295, 5.891, 9.204], [1.708, 2.688, 15.934], [7.312, 1.452, 14.616], [1.287, 9.785, 9.438], [9.631, 10.285, 14.864], [4.566, 9.791, 5.427], [4.319, 6.324, 6.087], [1.424, 1.939, 14.513], [2.798, 6.042, 9.838], [6.422, 5.207, 23.002], [9.01, 3.454, 24.1], [3.759, 10.456, 24.093], [-0.13, 10.342, 16.79], [9.012, 10.454, 24.098], [7.863, 1.708, 24.526], [5.013, 6.955, 22.517], [2.291, 6.956, 22.713], [1.176, 5.207, 23.004], [5.122, 6.955, 20.358], [9.169, 3.705, 18.972], [9.106, 4.022, 16.952], [9.009, 6.953, 24.1], [5.053, 5.21, 24.477], [5.92, 8.763, 20.798], [0.823, 5.141, 20.89], [-0.197, 8.709, 24.466], [3.408, 7.877, 19.813], [8.689, 0.852, 17.418], [1.176, 8.708, 22.997], [1.579, 3.231, 18.999], [7.861, 5.207, 24.528], [1.117, 8.754, 20.95], [-0.198, 5.202, 24.474], [4.996, 6.964, 18.155], [3.858, 1.885, 20.443], [-0.208, 10.272, 20.433], [2.356, 1.438, 19.199], [3.851, 1.254, 14.523], [6.425, 8.702, 22.998], [2.56, 1.518, 16.815], [2.289, 3.459, 22.716], [6.409, 1.826, 20.702], [6.022, 3.602, 14.741], [9.211, 1.506, 20.278], [-0.236, 3.449, 22.518], [4.556, 3.836, 20.455], [7.543, 6.953, 22.706], [0.793, 7.186, 18.749], [5.01, 3.465, 22.517], [6.426, 1.707, 22.998], [2.288, 10.458, 22.705], [1.799, 6.883, 20.408], [5.052, 1.708, 24.465], [7.715, 1.841, 19.027], [5.208, 10.659, 20.214], [7.863, 8.7, 24.526], [6.088, 5.179, 20.812], [7.538, 3.459, 22.712], [2.612, 8.711, 24.524], [0.774, 10.649, 18.637], [3.759, 3.458, 24.103], [1.154, 1.533, 20.876], [1.173, 1.707, 22.999], [4.372, 5.67, 15.335], [2.612, 1.705, 24.524], [7.336, 6.934, 18.712], [-0.239, 10.458, 22.513], [5.053, 8.707, 24.469], [0.097, 3.336, 20.302], [5.491, 3.83, 16.719], [2.612, 5.21, 24.534], [3.761, 6.958, 24.102], [9.34, 7.466, 18.552], [5.012, 10.453, 22.51], [1.429, 9.084, 16.375], [9.416, 8.629, 17.002], [3.491, 5.502, 20.598], [-0.232, 6.952, 22.52], [2.476, 6.396, 16.782], [-0.197, 1.702, 24.472], [7.535, 10.454, 22.716], [8.497, 3.656, 15.051], [5.217, 1.775, 16.629], [6.508, 8.092, 16.53], [2.879, 5.523, 15.584], [9.038, 8.947, 19.783], [7.232, 3.214, 17.494], [0.292, 2.972, 16.578], [3.66, 10.344, 18.95], [0.478, 7.201, 15.716], [5.974, 7.169, 14.282], [4.386, 9.886, 16.367], [6.639, 5.648, 16.671], [9.761, 7.906, 14.042], [6.846, 10.474, 16.309], [3.15, 8.544, 17.689], [9.59, 5.919, 16.965], [7.523, 9.005, 14.391], [1.868, 5.814, 14.506], [8.981, 9.209, 13.966], [6.387, 6.92, 17.496], [4.667, 3.886, 18.489], [2.796, 3.942, 15.948], [6.457, 10.775, 18.631], [7.331, 2.932, 14.326]]}, "notes_on_the_results": {"known_limit": "The melt's height was fixed by an assumed volume for each oxide, mostly near its crystal's, so the added thickness largely repeats that input, and says little about which volumes suit a glass. Also, the blank's own HfO₂ opens about two Si–O–Si bridges a cell, and leaves about four more oxygens on one Si, so a gain in bridges against the blank needn't mean that a layer makes any. "}, "run_times": ["melt and quench of 2 cells with the learned potential PET-MAD, 64 runs (168 atoms): 2,067 to 4,628 s each on 4 vCPUs (AMD EPYC, Intel Xeon).", "r²SCAN relaxation, 128 runs (168 atoms): 126 to 1,154 s each on 16 vCPUs (AMD EPYC, Intel Xeon).", "HSE06 single point, 4 runs (168 atoms): 426 to 1,003 s each on 16 vCPUs (AMD EPYC, Intel Xeon)."]}